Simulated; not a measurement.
{"formula": "Ca4ScZn5", "space_group": "P4/mmm", "property": "orbital make-up of the electronic states", "method": {"name": "r²SCAN, with Löwdin's projections of the states", "program": "our DFT code", "known_error": "In our tests on 61 crystals, our DFT code and VASP agreed within 0.05 eV on a centre and 1 point on a share nine times in ten, but another choice of orbitals often changes a share by 10 to 60% of itself, and typically moves a centre by 0.1 eV, or by 0.3 for an early metal's d and 0.7 for a metal's p."}, "notes": ["Our DFT code projects the states on free atoms' orbitals, made orthogonal by Löwdin's method, and our own script averages over energy, so counts and shares are approximate.", "A shell's centre is the mean energy of the middle 80% of its filled states, over all its element's atoms, and its marks are the means around their 10% and 90% points. Its count includes its share of the bonds, so a formally empty shell has one too.", "In our tests against measurement (in arXiv:1505.05245 and arXiv:2007.11150), r²SCAN put the d states of Zn and Cd 1.6 to 3.2 eV too high.", "Energies are from the Fermi level, and states are counted down to −17 eV. A shell may have gaps between its marks, so its centre is a mean and needn't be a level. Weight in a distant band can pull a mark far out, and the centre too.", "Densities of states are of both spins, and are converged to about 5%, except beside narrow peaks and in dips. Those at the Fermi level are averaged over about 0.1 eV, so beside a steep edge they take in its tail.", "The empty d shell of Ca is projected on for the shares, and not for the counts.", "The d shells of Ca and Sc are wide enough to take in part of the neighbours' states, so their weight in the filled states and at the Fermi level can be too high."], "caution": "Some of these results are doubtful; see the notes after them.", "structure": {"cell": {"a": 3.568, "c": 18.064}, "sites": [["Ca", "2g", 0, 0, 0.1893], ["Ca", "2g", 0, 0, 0.3965], ["Sc", "1a", 0, 0, 0], ["Zn", "1d", 0.5, 0.5, 0.5], ["Zn", "2h", 0.5, 0.5, 0.0791], ["Zn", "2h", 0.5, 0.5, 0.2943]], "relaxed_in": "r²SCAN", "starting_structure": "a calculated one from the Alexandria database"}, "values": {"filled_shells": {"Sc 3d": {"electrons_per_atom": 2.2, "centre_eV": -1.4, "lower_mark_eV": -4.4, "upper_mark_eV": -0.2}, "Zn 3d": {"electrons_per_atom": 10.0, "centre_eV": -7.17, "lower_mark_eV": -7.3, "upper_mark_eV": -7.0}}, "states_at_the_fermi_level_per_eV_per_atom": 0.62, "mean_states_per_eV_per_atom_in_ranges_from_the_fermi_level": {"−1.5 to 0 eV": 0.6, "−0.3 to 0 eV": 0.68, "0 to 0.3 eV": 0.6, "0 to 1.5 eV": 0.59}, "shares_at_the_fermi_level_percent": {"Ca 3d": 38, "Sc 3d": 18, "Zn 3d": 1, "the rest": 43}, "states_at_the_fermi_level_per_eV_per_atom_of_its_element": {"Ca 3d": 0.59, "Sc 3d": 1.12, "Zn 3d": 0.007}}, "ground_state": {"method": "r²SCAN", "program": "our DFT code", "energy_above_hull_meV_per_atom": 29, "magnetic_order": "none"}, "notes_on_the_results": {"notes": ["Within 1.5 eV of the Fermi level the density of states, per eV and atom and averaged over about 0.1 eV, is highest (0.92) at −0.60 eV. It stays above half of that from −1.08 to +0.47 eV. Within 1.5 eV of the Fermi level it is lowest (0.31) at the lower end of that range.", "The rest of the states lies in shells that aren't named, such as most elements' outer s, or in no orbital, as between the atoms. At the Fermi level it is so large that the named shells are a poor description. Most metals' empty p shells aren't projected on, so their neighbours' counts and shares take in part of that weight."]}, "run_times": {"this_property": ["Our DFT code, r²SCAN single point with density of states, 2 runs (10 atoms, 300 k-points, 1,296-point k-mesh for the density of states): 19 to 20 s each on 16 vCPUs (AMD EPYC).", "Of these, the runs added for the analysis of the shells (methods run: r²SCAN) used 5.1 vCPU-minutes.", "Of these, the runs added for the analysis of the Fermi level (methods run: r²SCAN) used 5.3 vCPU-minutes.", "A calculation may also rest on runs that weren't added for it."]}}